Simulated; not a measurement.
{"formula": "HgTe", "space_group": "F-43m", "property": "dilute substitutional solute", "of": {"solute": "Cu"}, "method": {"name": "r²SCAN+rVV10 supercell, relaxed in a fixed cell and corrected for its strain", "program": "dft", "known_error": "In pure non-magnetic metals, plain r²SCAN missed 22 measured heats of solution by 0.13 eV on average and up to 0.5, 32 changes of volume by 0.6 Å³ and up to 3.8, with transition metals' the worst, and 18 bindings with a vacancy by 0.07 eV and up to 0.2, and all three heats at saturation were 0.3 to 0.7 eV too high; no compound was checked."}, "notes": ["One atom of Cu took the place of one of Hg or Te in a supercell of 54 atoms that repeats every 13.8 Å, and the atoms were relaxed in the fixed cell. Each of two unlike sites was calculated.", "No site between the atoms was calculated. Each relaxation kept its starting symmetry, so a lower form with less would have been missed. Zero-point motion and the entropy of vibrations are left out.", "The values leave out spin–orbit coupling."], "caution": "Some of these results are doubtful; see the notes after them.", "structure": {"cell": {"a": 6.526}, "sites": [["Hg", "4a", 0, 0, 0], ["Te", "4c", 0.25, 0.25, 0.25]], "relaxed_in": "r²SCAN+rVV10", "starting_structure": "a measured one from the Crystallography Open Database"}, "values": {"replaces": "Hg", "heat_of_solution_from_its_element_eV": 0.06, "chemical_potential_of_the_replaced_atom_for_that_heat_from_its_element_eV": -0.32, "heat_of_solution_at_saturation_eV": 0.2, "change_of_volume_Å3_per_solute_atom": -27.0}, "ground_state": {"method": "r²SCAN+rVV10", "program": "dft", "energy_above_hull_meV_per_atom": 0, "magnetic_order": "none"}, "notes_on_the_results": {"notes": ["Its heat of solution on Hg is 0.06 eV, counted from fcc Cu (space group Fm-3m). That is for the growth of the host that favours the solute most, with a chemical potential, counted from the element at 0 K, of −0.32 eV for Hg, in equilibrium with elemental Te. It would be 2.54 eV on Te, in the growth that favours each. At saturation the heat on Hg is 0.20 eV, with chemical potentials, counted from the elements at 0 K, of −0.14 eV for Cu and −0.32 eV for Hg, in equilibrium with solid CuTe from the Materials Project. The higher that is, the less dissolves.", "Relaxing moves the nearest atoms: 4 Te by 0.24 Å inwards on average. By the cell's stress and the host's bulk modulus, each atom of Cu would shrink the crystal by 27.0 Å³, or 78% of a mean atom's volume. For the fixed cell's strain, 0.03 eV has been taken off its energy there. For so large a misfit, larger cells changed the heats by up to 0.2 eV in our tests. The Cu has next to no moment.", "Only the neutral solute was calculated. The host's bands only touch or overlap slightly, so the real crystal may have a gap, and a charged solute may then cost less.", "The remaining notes are on the crystal's structure and ground state.", "The ground state's bands, in r²SCAN+rVV10, touch or overlap only slightly, and that functional can close a real gap."]}, "run_times": {"this_property": ["Choice of a supercell: 4 s on 16 vCPUs (AMD EPYC).", "r²SCAN+rVV10 single point, 3 runs (2 atoms, 15×15×15 k-mesh): 7 to 9 s each on 4 vCPUs (AMD EPYC), summing to 23 s.", "r²SCAN+rVV10 single point, 4 runs (54 atoms): from 41 s (2×2×2 k-mesh, spin-polarised) to 1.9 min (5×5×5 k-mesh) on 16 vCPUs (AMD EPYC), summing to 5.3 min.", "r²SCAN+rVV10 relaxation in a fixed cell, 4 runs (54 atoms, 2×2×2 k-mesh): from 29 s (4 steps) to 41 s (6 steps) on 16 vCPUs (AMD EPYC), summing to 2.3 min.", "Together these used 2.1 vCPU-hours.", "Its runs, timed or not, include those on the perfect crystal, but not any shared ones behind its elements' energies and its competing phases."]}}